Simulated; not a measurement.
{"step": "AlH(N(CH3)3)* → AlH* + N(CH3)3*", "face": "Mo(110)", "about": "Part of a network of reactions for the thermal atomic layer deposition of Mo on itself. The slab was cut from the crystal at rev-vdW-DF2's lattice (a = 3.149 Å), and is 6.7 Å thick, with its lowest 50% of atoms held. In rev-vdW-DF2's tests of this slab with Cl, CO and an adatom, a finer k-mesh than the energies' moved an energy of adsorption by up to 0.03 eV (1.5%), a wider cell (where the site was the same) by 0.02 eV (0.8%), and more held layers by 0.02 eV (0.9%), where the percentages are of those energies' mean size. ", "method": "Plane-wave PAW DFT in our DFT code. rev-vdW-DF2 made the structures and vibrations, from starts that learned potentials proposed, and r²SCAN+rVV10, optB88-vdW and RPBE are single points on those structures. optB88-vdW is close kin to rev-vdW-DF2, so their agreement shows little, and RPBE has no dispersion, so it binds large fragments too weakly. A star marks what is adsorbed. Each fragment is alone in its cell on a clean face, where a film that grows is crowded and rough. Energies are electronic, with no zero-point energy unless they say so. The slab is Mo64, with its lowest 32 atoms held, in a cell of 1.12 nm² by 25 Å, with a dipole correction. Its k-mesh is 2×2 shifted for structures and 3×3 for energies, which are extrapolated from a Gaussian smearing of 0.2 eV. Each energy had a search for lower electronic states. rev-vdW-DF2's also tested for a magnet, and the other methods have spin only where it found one. Wavenumbers are with the slab held still, so by the reduced mass the stretch of a bond to one of its atoms is too low, by up to about half where that atom is much the lighter. Reactants and products are each at their lowest found, and apart, from runs that aren't among those timed here. Atoms count as bonded within 1.22 times the sum of their covalent radii plus 0.1 Å, and hollows of different stacking aren't told apart.", "search": "The learned potential PET-MAD began 18 scans and 40 guesses with the bonds half made, and refined the lowest, which it also tried at 24 other places. Another learned potential climbed from 32 copies of the lowest tops. DFT tried 2 of the lowest paths, and a lower one may exist. Moves between sites and conformers are taken to be faster than the step. One calculator jumped between all these structures, which is the likely cause of any warning on its trajectory's energy.", "known_errors": ["Against 15 barriers of small molecules on Ru, Rh, Ir and NiAl, derived from measurements (three are those of functionals that match molecular beams, one of them RPBE), the mean absolute error was 0.41 eV (46% of the mean size) in rev-vdW-DF2, 0.50 (55%) in r²SCAN+rVV10, 0.35 (39%) in optB88-vdW and 0.16 (18%) in RPBE. On average rev-vdW-DF2 put the 7 from the gas 0.56 eV (77%) too low, the 5 splittings on the surface 0.29 eV (31%) too low and the 3 recombinations 0.28 eV (22%) too high. In rev-vdW-DF2, 29 differences between them of over 0.2 eV (0.87 on average) were 58% off, and 86% had the right sign. So rev-vdW-DF2 missed our pass mark (0.2 eV and 25%, with differences under 50% off and 85% right in sign). RPBE met it. Trends between faces are barely tested. No measured case had a halogen, a precursor or a large ligand, or was on Mo or a silicide.", "In all 26 whole reactions that were checked against tabulated enthalpies (of metal halides, carbonyls and RuO₄), all four methods put the way from the gaseous precursor to the film too far uphill, by a mean 1.6 to 1.9 eV a molecule (47% to 57% of the mean size). Their spread doesn't show this error, and how it's shared among the steps is unknown.", "A random 162 steps were searched again on PET-MAD alone, about three times as hard and from another seed. In rev-vdW-DF2 its top was over 0.1 eV lower (about 14% of a typical barrier) in 24, and that much higher in 11. Only 10 of the lower ones were converged saddles that lead to the products, and those were at most 0.5 eV lower.", "As a test of the program alone, VASP made r²SCAN+rVV10 single points on the same structures for 1099 steps of smaller fragments without spin. Its barriers differed from our DFT code's by a mean 0.004 eV (0.6% of their mean size), and by at most 0.03."], "outcome": "The top is a saddle that was converged on DFT's forces, with a negative curvature along its mode. DFT relaxations from its two sides gave the structures before and after it. Those could stop at 0.05 eV/Å, so either may be a shelf and no true minimum.", "top_above_the_reactants_eV": {"rev-vdW-DF2": 1.24, "r²SCAN+rVV10": 1.43, "optB88-vdW": 1.21, "RPBE": 1.25, "range": "0.22 eV, 17% of their mean size (0.22 eV without RPBE)"}, "reaction_energy_eV": {"rev-vdW-DF2": 0.44, "r²SCAN+rVV10": 0.53, "optB88-vdW": 0.43, "RPBE": 0.89, "range": "0.46 eV, 80% of their mean size (0.10 eV without RPBE)", "signs": "agree"}, "rates": {"about": "By transition-state theory, at kT/h over the highest in free energy of the top and the two sides, with no tunnelling, diffusion or count of equivalent paths. Where two fragments meet, a constant is per site, and is to be multiplied by both coverages. The adsorbate's atoms vibrate harmonically on a rigid slab, with imaginary modes and those under 50 cm⁻¹ raised to that, which understates the entropy of what is loosely bound.", "°C": [200, 300, 400], "forward": {"rev-vdW-DF2_zero_point_change_to_the_top_eV": -0.1, "rev-vdW-DF2_prefactor_over_the_top_at_300_°C_per_s": "1.3e+13", "log10_rate_constant_per_s": {"rev-vdW-DF2": [1.0, 3.1, 4.6], "r²SCAN+rVV10": [-1.0, 1.5, 3.2], "optB88-vdW": [1.3, 3.4, 4.9], "RPBE": [0.8, 3.0, 4.5], "range": [2.3, 1.9, 1.7], "range_without_RPBE": [2.3, 1.9, 1.7]}}, "backward": {"rev-vdW-DF2_zero_point_change_to_the_top_eV": -0.04, "rev-vdW-DF2_prefactor_over_the_top_at_300_°C_per_s": "9.5e+12", "log10_rate_constant_per_s": {"rev-vdW-DF2": [4.8, 6.3, 7.3], "r²SCAN+rVV10": [3.8, 5.5, 6.6], "optB88-vdW": [5.0, 6.5, 7.5], "RPBE": [9.4, 10.1, 10.6], "range": [5.6, 4.6, 4.0], "range_without_RPBE": [1.2, 1.0, 0.9]}}}, "in_rev-vdW-DF2": {"apart": {"AlH(N(CH3)3)*": "Al to 4 Mo; H to 1 Mo", "AlH*": "Al to 4 Mo; H to 1 Mo", "N(CH3)3*": "N to 1 Mo"}, "along_the_path": {"before": {"eV_against_the_top_on_the_structures_mesh": -1.16, "parting_Al1–N6_Å": 2.04, "bonded": "Al to 4 Mo; H to 1 Mo"}, "top": {"eV_against_the_top_on_the_structures_mesh": 0.0, "parting_Al1–N6_Å": 3.17, "bonded": "Al to 4 Mo; H to 1 Mo"}, "after": {"eV_against_the_top_on_the_structures_mesh": -0.24, "parting_Al1–N6_Å": 3.76, "bonded": "Al to 4 Mo; N to 1 Mo; H to 1 Mo"}}, "at_the_top": {"bonds_to_the_slab_Å": {"Al1–Mo(s)": [2.58, 2.58, 2.7, 3.04], "H15–Mo(s)": [1.84]}, "own_bonds_Å": {"C2–N6": 1.46, "N6–C7": 1.46, "N6–C11": 1.46, "Al1–H15": 1.87}, "bader_charge_e": 0.31, "bader_charges_e": {"Al1": 0.94, "C2": 0.32, "N6": -0.98, "C7": 0.33, "C11": 0.31}, "work_function_eV": {"clean": 4.84, "with_it": 4.04}, "d_band_centre_of_the_bonded_atoms_when_clean_eV": -0.21, "largest_move_of_a_slab_atom_Å": 0.14, "wavenumbers_cm-1": "67i 32 34 55 84 107 136 183 255 268 284 294 376 409 410 413 748 812 1019 1019 1028 1071 1073 1160 1247 1256 1308 1379 1379 1410 1415 1416 1423 1437 1443 1455 2828 2829 2839 2937 2939 2941 2988 2995 2997", "structure_Å": "Al1 0.00 0.00 1.91; C2 -2.24 2.95 3.72; H3 -2.89 3.35 2.93; H4 -1.23 3.37 3.57; H5 -2.62 3.30 4.70; N6 -2.19 1.50 3.64; C7 -3.53 0.92 3.72; H8 -3.47 -0.17 3.55; H9 -4.01 1.11 4.70; H10 -4.16 1.35 2.93; C11 -1.34 0.96 4.69; H12 -0.32 1.38 4.60; H13 -1.72 1.19 5.71; H14 -1.28 -0.14 4.60; H15 1.52 -1.08 1.97; Mo(s) 0.75 1.50 -0.05; Mo(s) 1.66 -1.17 0.13; Mo(s) -1.99 1.41 0.10; Mo(s) -1.17 -1.20 -0.05"}}, "run_times": ["a search for a fragment's poses with the learned potential PET-MAD (79 atoms): 534 s on 16 vCPUs (Intel Xeon).", "a search for a step's saddles with the learned potential PET-MAD (79 atoms): 1,398 s on 16 vCPUs (Intel Xeon).", "rev-vdW-DF2 search for a saddle and its ends in our DFT code, with the learned potential PET-MAD choosing the steps, 2 runs (79 atoms): 683 to 1,048 s each on 16 vCPUs (AMD EPYC, Intel Xeon).", "rev-vdW-DF2 relaxation of a slab in our DFT code (64 atoms): 29 s on 16 vCPUs (AMD EPYC).", "rev-vdW-DF2 single point on a slab in our DFT code, with a search for lower electronic states, 3 runs (64 to 79 atoms): 20 to 917 s each on 16 vCPUs (AMD EPYC, Intel Xeon).", "r²SCAN+rVV10 single point on a slab in our DFT code, with a search for lower electronic states, 2 runs (64 to 79 atoms): 166 to 418 s each on 16 vCPUs (AMD EPYC, Intel Xeon).", "optB88-vdW single point on a slab in our DFT code, with a search for lower electronic states, 2 runs (64 to 79 atoms): 41 to 165 s each on 16 vCPUs (AMD EPYC, Intel Xeon).", "RPBE single point on a slab in our DFT code, with a search for lower electronic states, 2 runs (64 to 79 atoms): 45 to 138 s each on 16 vCPUs (AMD EPYC, Intel Xeon).", "searches for saddles and their ends with a learned potential, and not DFT (79 atoms): 25 s on one shared H100.", "rev-vdW-DF2 force constants of an adsorbate by finite differences in our DFT code, 3 runs (79 atoms): 927 to 1,043 s each on 16 vCPUs (AMD EPYC, Intel Xeon)."]}